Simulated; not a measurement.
{"material": "amorphous SiO₂/largely crystalline HfO₂ with an oxide layer of 75% Sr and 25% Mo", "family": "dipole layers between amorphous silica and largely crystalline hafnia", "design": {"dopant": "Sr", "codopant": "Mo", "share": 25}, "added_cations_1e14_per_cm2": {"Mo": 1.81, "Sr": 5.44}, "method": "Learned potentials made this structure. NEP89 quenched the two films, and PET-MAD relaxed them, and then, with every mass set to 25 u, melted the middle of the stack at 5000 K, held it at 3200 K for 4.5 ps, cooled it to 1400 K in 9 ps and then to 100 K, and relaxed it. r²SCAN at 500 eV (PAW, Γ point, dipole correction) then relaxed it for up to 12 steps, towards 0.12 eV/Å. Atoms tagged 0 stayed where the potentials put them, and those tagged 2 moved as one body. The undoped stacks' and crystalline oxides' values were calculated beforehand in the DFT code, with the same PAW files. A threshold shift is the vacuum step of a blank, which is the same stack with a layer of HfO₂, less this stack's.", "check_against_measurements": "This method missed its check: for six elements, differences between mean shifts were 0.32 V off, where 0.25 was allowed and predicting no change gives 0.44. That supports a large change's direction, and not its size. The other quantities are unchecked. No measured shift was compared for Mo. Measured with Sr alone, in other stacks: the most negative of five caps of unknown dose (Kirsch et al., Applied Physics Letters, 2008), whose shifts were 0.25 to 0.6 V in size (Sivasubramani et al., VLSI Symposium 2007).", "limits": "There is no silicon channel, gate metal or fixed charge, and the layer was put at the interface by hand. The potentials have no explicit long-range electrostatics. PET-MAD's energies favour large dipoles more than r²SCAN's do, so it probably exaggerates differences between layers. The slab's free faces can set its gap. The melt's height is fixed by an assumed volume for each oxide, which the added thickness mostly repeats.", "note": "This is one small glass. Its step scatters from glass to glass by 0.6 to 1.2 V, depending on the layer, so only the mean of many is a prediction. A state's shares are as the DFT code divides it among the atoms, and another division would give other shares.", "zero_of_the_shifts": "The blank only adds HfO₂ to HfO₂, which should shift nothing, yet its vacuum step lies 0.26 ± 0.05 V from that of the stack with no layer, for an unknown cause. So the zero of these shifts is unsure by about that much, and those from the blank were mostly more negative than the measured ones.", "threshold_shift_of_all_cells_V": {"mean": -0.851, "standard_error": 0.081, "cells": 127, "mean_from_the_stack_with_no_layer": -0.588}, "r2SCAN": {"vacuum_step_hafnia_less_silica_eV": -0.322, "slab_gap_eV": 2.969, "highest_filled_state_shares": {"O": 0.95, "Si": 0.0, "Hf": 0.04, "Sr": 0.01, "Mo": 0.0}, "lowest_empty_state_shares": {"O": 0.36, "Si": 0.01, "Hf": 0.02, "Sr": 0.01, "Mo": 0.59}, "threshold_shift_V": -1.503, "largest_force_left_eV_per_angstrom": 0.052, "dopants": {"Mo": {"effective_coordination_number": 4.14, "oxygen_bond_angstrom": 1.793, "share_of_its_oxygens_on_Si": 0.11, "share_of_its_oxygens_on_Hf": 0.44}, "Sr": {"effective_coordination_number": 5.56, "oxygen_bond_angstrom": 2.509, "share_of_its_oxygens_on_Si": 0.28, "share_of_its_oxygens_on_Hf": 0.66}}, "Si_O_Si_bridges": 44, "oxygens_on_one_Si": 8, "O_O_bonds": 0}, "structure_from_the_learned_potentials": {"cell_angstrom": [10.5, 10.5, 29.0], "elements": "O Si O O O O O O Si Si O O O Si O O O Si O O Si O O O Si Si O Si Si Si Si O O O O O O Si Si O Si O Si O O O O O Si Si O O O Si O O O Si O O Si O Si O O Si Si O O O O O Hf O O O Hf O O O O O O O O O Hf O Hf O O O O O O O Hf O O O O O Hf O Hf O O O Hf O Hf Hf Hf O O O Hf O Hf Hf O O O Hf Hf O Hf O Hf O O Hf O O O Hf O Hf Hf Hf O Hf O O Sr Sr O O O O O O O Sr Sr O O O Mo Mo Sr O O Sr", "tags": "11000011000111110101000110110001100010001001010111000100100101010110100021211122221122221212212211122111121222221212111121122122212211111212211111111111111111111111", "positions_angstrom": [[3.736, 5.805, 14.634], [0.819, 1.1, 9.144], [7.84, 9.416, 5.488], [8.157, 5.403, 7.277], [1.144, 0.239, 5.735], [3.814, 4.537, 5.475], [6.759, 8.739, 9.912], [6.753, 0.87, 9.524], [5.002, 1.686, 6.01], [2.759, 5.348, 6.438], [5.724, 2.92, 5.264], [4.37, 9.36, 15.537], [4.474, 10.191, 9.942], [3.05, 9.706, 10.638], [3.184, 8.097, 10.329], [7.702, 4.407, 14.62], [7.448, 3.324, 8.786], [8.757, 5.39, 11.095], [1.737, 1.59, 7.857], [2.681, 9.83, 12.262], [8.158, 5.497, 5.65], [0.932, 2.723, 5.537], [3.029, 6.828, 5.856], [9.366, 4.932, 9.625], [9.756, 8.039, 11.546], [9.995, 9.21, 8.54], [9.891, 8.532, 10.0], [3.545, 5.161, 13.145], [6.322, 9.556, 6.054], [4.019, 7.942, 6.472], [8.679, 4.283, 8.328], [4.822, 5.922, 9.93], [9.936, 6.406, 11.583], [1.177, 5.092, 6.337], [6.14, 9.698, 7.672], [0.122, 8.522, 5.492], [0.822, 0.091, 14.137], [4.744, 5.787, 8.334], [5.435, 4.437, 5.719], [9.903, 0.354, 8.59], [4.184, 7.01, 11.012], [5.652, 0.36, 5.394], [0.051, 3.935, 6.115], [4.808, 4.292, 12.56], [9.838, 3.474, 7.509], [5.338, 2.996, 10.122], [8.956, 8.503, 7.528], [1.814, 0.028, 9.961], [1.527, 9.324, 13.417], [6.209, 2.292, 8.975], [4.578, 7.365, 7.909], [5.369, 8.294, 5.64], [9.338, 4.465, 5.161], [6.963, 7.766, 11.174], [8.583, 6.984, 5.25], [2.973, 9.179, 6.381], [0.483, 2.301, 10.102], [1.333, 9.26, 6.338], [5.412, 1.902, 7.556], [4.179, 1.762, 12.328], [9.041, 8.372, 5.906], [5.468, 7.632, 11.815], [1.845, 1.586, 6.237], [7.438, 6.266, 10.749], [5.596, 4.886, 7.281], [4.366, 3.083, 11.451], [5.964, 9.983, 9.265], [3.397, 1.702, 5.828], [0.369, 8.66, 12.472], [3.217, 5.222, 8.021], [0.969, 8.95, 7.895], [6.674, 5.241, 5.02], [6.559, 7.756, 23.553], [10.05, 1.039, 17.293], [0.015, 6.018, 23.927], [0.47, 7.091, 18.998], [3.119, 7.36, 15.981], [9.709, 2.533, 20.377], [2.457, 9.514, 23.974], [5.262, 9.505, 23.923], [2.775, 4.258, 22.15], [0.056, 4.27, 21.964], [1.27, 9.815, 19.578], [8.644, 2.045, 15.353], [2.457, 6.008, 23.968], [8.031, 0.76, 22.162], [6.557, 0.757, 23.55], [7.703, 9.51, 23.98], [1.185, 3.39, 20.349], [0.062, 0.761, 21.967], [3.006, 7.897, 18.034], [0.007, 2.521, 23.918], [2.781, 0.759, 22.159], [3.817, 9.451, 20.357], [5.312, 7.751, 21.965], [8.034, 7.764, 22.169], [2.892, 0.625, 19.687], [2.174, 2.115, 15.077], [6.495, 0.611, 16.274], [5.305, 4.256, 21.957], [2.451, 2.513, 23.969], [6.324, 2.777, 18.048], [10.034, 0.658, 19.391], [9.059, 9.374, 20.192], [2.292, 4.135, 15.467], [0.064, 7.775, 21.974], [3.926, 3.559, 16.455], [8.028, 4.265, 22.157], [3.895, 6.008, 22.44], [7.698, 2.51, 23.968], [9.146, 6.014, 22.453], [1.308, 4.262, 23.547], [4.892, 6.959, 18.809], [5.31, 0.752, 21.962], [7.11, 8.37, 15.775], [5.26, 6.001, 23.919], [8.936, 7.452, 19.319], [6.899, 7.074, 19.21], [2.05, 7.901, 19.782], [0.241, 1.648, 15.408], [5.256, 2.509, 23.916], [5.636, 9.083, 18.165], [3.507, 6.473, 20.257], [1.313, 7.764, 23.557], [1.308, 0.762, 23.552], [1.238, 4.567, 18.918], [3.897, 9.509, 22.446], [7.703, 6.007, 23.978], [9.141, 2.514, 22.444], [9.068, 5.878, 20.411], [0.013, 9.522, 23.938], [3.892, 2.51, 22.439], [3.187, 6.287, 12.033], [8.805, 3.932, 17.743], [10.134, 2.566, 13.557], [8.075, 2.092, 17.299], [8.079, 0.944, 18.922], [6.553, 4.258, 23.545], [4.444, 3.119, 18.28], [9.15, 9.514, 22.458], [2.782, 7.761, 22.162], [10.493, 5.232, 17.521], [1.265, 1.775, 19.212], [3.997, 1.101, 18.195], [4.624, 1.546, 14.655], [6.53, 10.093, 20.107], [2.252, 4.227, 13.447], [3.365, 2.63, 20.298], [7.05, 2.027, 13.232], [2.132, 8.3, 14.483], [2.947, 3.537, 10.872], [8.215, 8.345, 12.042], [0.434, 3.696, 16.149], [7.056, 5.908, 16.364], [7.28, 4.413, 19.781], [5.108, 4.983, 18.769], [9.058, 6.649, 17.443], [1.675, 5.951, 16.401], [5.908, 9.428, 16.443], [8.332, 3.076, 13.674], [1.37, 4.477, 9.657], [4.928, 6.894, 16.768], [8.538, 4.134, 12.026], [1.653, 1.968, 12.315]]}, "structure_after_r2SCAN": {"cell_angstrom": [10.5, 10.5, 29.0], "elements": "O Si O O O O O O Si Si O O O Si O O O Si O O Si O O O Si Si O Si Si Si Si O O O O O O Si Si O Si O Si O O O O O Si Si O O O Si O O O Si O O Si O Si O O Si Si O O O O O Hf O O O Hf O O O O O O O O O Hf O Hf O O O O O O O Hf O O O O O Hf O Hf O O O Hf O Hf Hf Hf O O O Hf O Hf Hf O O O Hf Hf O Hf O Hf O O Hf O O O Hf O Hf Hf Hf O Hf O O Sr Sr O O O O O O O Sr Sr O O O Mo Mo Sr O O Sr", "tags": "11000011000111110101000110110001100010001001010111000100100101010110100021211122221122221212212211122111121222221212111121122122212211111212211111111111111111111111", "positions_angstrom": [[3.915, 5.738, 14.469], [0.811, 1.137, 9.142], [7.84, 9.416, 5.488], [8.157, 5.403, 7.277], [1.144, 0.239, 5.735], [3.814, 4.537, 5.475], [6.768, 8.724, 9.915], [6.808, 0.848, 9.497], [5.002, 1.686, 6.01], [2.759, 5.348, 6.438], [5.724, 2.92, 5.264], [4.624, 9.186, 15.329], [4.492, 10.203, 9.893], [3.074, 9.701, 10.573], [3.213, 8.094, 10.243], [7.908, 4.296, 14.524], [7.448, 3.324, 8.786], [8.745, 5.36, 11.078], [1.737, 1.59, 7.857], [2.756, 9.77, 12.197], [8.158, 5.497, 5.65], [0.932, 2.723, 5.537], [3.029, 6.828, 5.856], [9.364, 4.975, 9.594], [9.775, 8.005, 11.539], [9.995, 9.21, 8.54], [9.901, 8.504, 9.989], [3.615, 5.123, 13.004], [6.322, 9.556, 6.054], [4.019, 7.942, 6.472], [8.679, 4.283, 8.328], [4.873, 5.927, 9.915], [9.934, 6.367, 11.579], [1.177, 5.092, 6.337], [6.14, 9.698, 7.672], [0.122, 8.522, 5.492], [0.939, -0.012, 14.065], [4.744, 5.787, 8.334], [5.435, 4.437, 5.719], [9.903, 0.354, 8.59], [4.205, 7.022, 10.96], [5.652, 0.36, 5.394], [0.051, 3.935, 6.115], [4.876, 4.294, 12.395], [9.838, 3.474, 7.509], [5.394, 2.968, 10.086], [8.956, 8.503, 7.528], [1.823, 0.05, 9.953], [1.628, 9.223, 13.354], [6.243, 2.262, 8.95], [4.578, 7.365, 7.909], [5.369, 8.294, 5.64], [9.338, 4.465, 5.161], [6.972, 7.759, 11.186], [8.583, 6.984, 5.25], [2.973, 9.179, 6.381], [0.487, 2.345, 10.092], [1.333, 9.26, 6.338], [5.412, 1.902, 7.556], [4.308, 1.717, 12.306], [9.041, 8.372, 5.906], [5.462, 7.642, 11.808], [1.845, 1.586, 6.237], [7.427, 6.25, 10.782], [5.596, 4.886, 7.281], [4.436, 3.018, 11.398], [5.992, 9.976, 9.26], [3.397, 1.702, 5.828], [0.444, 8.579, 12.422], [3.217, 5.222, 8.021], [0.969, 8.95, 7.895], [6.674, 5.241, 5.02], [7.004, 7.563, 23.325], [10.37, 0.928, 17.146], [0.46, 5.825, 23.699], [0.841, 6.847, 18.852], [3.39, 7.277, 15.824], [10.144, 2.357, 20.163], [2.902, 9.321, 23.746], [5.706, 9.312, 23.695], [3.22, 4.066, 21.922], [0.501, 4.077, 21.735], [1.669, 9.609, 19.367], [8.846, 1.94, 15.259], [2.902, 5.815, 23.74], [8.476, 0.567, 21.934], [7.002, 0.564, 23.322], [8.148, 9.317, 23.752], [1.619, 3.185, 20.136], [0.507, 0.568, 21.738], [3.32, 7.734, 17.871], [0.452, 2.328, 23.689], [3.226, 0.566, 21.931], [4.249, 9.264, 20.126], [5.757, 7.558, 21.737], [8.479, 7.571, 21.941], [3.303, 0.407, 19.396], [2.363, 2.026, 14.869], [6.774, 0.363, 16.114], [5.75, 4.063, 21.729], [2.896, 2.32, 23.741], [6.601, 2.545, 17.968], [10.425, 0.488, 19.212], [9.473, 9.189, 19.991], [2.532, 4.021, 15.327], [0.509, 7.582, 21.746], [4.198, 3.398, 16.241], [8.473, 4.072, 21.929], [4.34, 5.815, 22.212], [8.143, 2.317, 23.74], [9.591, 5.821, 22.225], [1.752, 4.069, 23.319], [5.23, 6.837, 18.59], [5.755, 0.559, 21.734], [7.429, 8.187, 15.521], [5.705, 5.808, 23.691], [9.291, 7.278, 19.144], [7.258, 6.907, 19.019], [2.391, 7.704, 19.638], [0.433, 1.58, 15.282], [5.701, 2.316, 23.688], [5.996, 8.902, 17.978], [3.904, 6.275, 20.044], [1.758, 7.571, 23.329], [1.753, 0.57, 23.323], [1.687, 4.337, 18.695], [4.342, 9.316, 22.217], [8.148, 5.814, 23.75], [9.586, 2.321, 22.215], [9.449, 5.669, 20.176], [0.458, 9.329, 23.71], [4.337, 2.317, 22.211], [3.17, 6.241, 11.903], [9.07, 3.809, 17.636], [10.264, 2.478, 13.402], [8.367, 1.968, 17.218], [8.455, 0.79, 18.807], [6.998, 4.065, 23.317], [4.737, 2.98, 18.074], [9.595, 9.321, 22.229], [3.227, 7.568, 21.934], [10.831, 5.116, 17.416], [1.674, 1.564, 19.019], [4.257, 0.957, 17.829], [4.763, 1.307, 14.629], [6.945, 9.873, 19.903], [2.322, 4.202, 13.314], [3.821, 2.42, 20.041], [7.175, 1.891, 13.204], [2.277, 8.198, 14.383], [3.01, 3.394, 10.778], [8.239, 8.331, 12.04], [0.682, 3.59, 16.019], [7.387, 5.783, 16.277], [7.554, 4.289, 19.633], [5.472, 4.864, 18.412], [9.425, 6.552, 17.265], [1.957, 5.828, 16.276], [6.196, 9.186, 16.226], [8.472, 2.952, 13.572], [1.385, 4.621, 9.946], [5.251, 6.852, 16.528], [8.572, 4.048, 11.928], [1.785, 1.846, 12.245]]}, "run_times": ["melt and quench of 2 cells with the learned potential PET-MAD, 64 runs (164 atoms): 2,013 to 4,847 s each on 4 vCPUs (AMD EPYC, Intel Xeon).", "r²SCAN relaxation, 128 runs (164 atoms): 104 to 1,006 s each on 16 vCPUs (AMD EPYC, Intel Xeon).", "HSE06 single point, 4 runs (164 atoms): 482 to 941 s each on 16 vCPUs (AMD EPYC, Intel Xeon)."]}